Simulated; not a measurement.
{"formula": "Y2RhIr3Si4", "space_group": "P-4m2", "property": "relaxed structure and formation energy", "method": {"name": "r²SCAN", "program": "our DFT code", "known_error": "On alloys and other crystals with few anions or none in our tests, it missed measured formation enthalpies by 0.05 eV per atom and volumes by 1.5% on average. Its competing phases and elements may have used one too. Put on one zero, their energies agreed within 0.13 meV per atom in nine of ten, but about one magnetic run in fifty ended in another state."}, "notes": ["A learned potential took the relaxation's first steps, and DFT finished it. No distortion of lower symmetry was looked for, except any that an order of spins or orbitals brings, so the crystal may be unstable against one.", "The values with spin–orbit coupling rest on a further run, with no atom moved. All the others leave it out. In our tests on six compounds, our DFT code and VASP differed by 0.01 eV per atom on average in the coupling's effect on the formation energy.", "The hull is built from a list of measured and predicted phases of these elements, in the same method. Most of those were relaxed by a learned potential and then loosely by DFT, which in a few left the potential's cell as it was.", "In our tests the cohesive energies of 22 transition metals missed by 0.4 eV per atom on average, and a compound carries its elements' errors in proportion.", "The states at the Fermi level are averaged over about 0.1 eV.", "A label such as Ir1 counts that element's sites, in the structure's order.", "Our list of phases has no other structure of this formula, so none was compared."], "structure": {"cell": {"a": 4.056, "c": 9.943}, "sites": [["Y", "2g", 0, 0.5, 0.2506], ["Rh", "1a", 0, 0, 0], ["Ir", "1b", 0.5, 0.5, 0], ["Ir", "1c", 0.5, 0.5, 0.5], ["Ir", "1d", 0, 0, 0.5], ["Si", "2g", 0, 0.5, 0.628], ["Si", "2g", 0, 0.5, 0.8728]], "relaxed_in": "r²SCAN", "before_relaxation": {"source": "a guess, made by putting other elements into another crystal's structure, and relaxing or resizing it with learned potentials", "space_group": "P-4m2", "cell": {"a": 4.067, "c": 9.901}, "sites": [["Y", "2g", 0, 0.5, 0.2506], ["Rh", "1a", 0, 0, 0], ["Ir", "1b", 0.5, 0.5, 0], ["Ir", "1c", 0.5, 0.5, 0.5], ["Ir", "1d", 0, 0, 0.5], ["Si", "2g", 0, 0.5, 0.6275], ["Si", "2g", 0, 0.5, 0.8736]]}}, "values": {"formation_energy_eV_per_atom": -1.183, "energy_above_hull_meV_per_atom": 0, "cohesive_energy_eV_per_atom": 6.56, "band_gap_eV": 0.0, "states_at_fermi_level_per_eV_per_atom": 0.37, "unenhanced_sommerfeld_coefficient_mJ_per_K2_per_mol_of_atoms": 0.87, "density_g_per_cm3": 9.85, "volume_Å3_per_atom": 16.36, "magnetic_order": "none", "formation_energy_with_spin_orbit_eV_per_atom": -1.17, "band_gap_with_spin_orbit_eV": 0.0, "states_at_fermi_level_with_spin_orbit_per_eV_per_atom": 0.37, "dimensions_of_bonding": 3, "is_polar": false, "nearest_neighbours_Å": {"Ir–Si": 2.39, "Rh–Si": 2.39, "Y–Si": 3.11}, "neighbours": {"Y": "8 Si (4 at 3.11 and 4 at 3.12 Å), 6 Ir (4 at 3.20 and 2 at 3.21 Å) and 2 Rh at 3.21 Å", "Rh": "4 Si at 2.39 Å, 4 Ir at 2.87 Å and 4 Y at 3.21 Å", "Ir1": "4 Si at 2.39 Å, 4 Rh at 2.87 Å and 4 Y at 3.21 Å", "Ir2 and Ir3": "4 Si at 2.39 Å, 4 Ir at 2.87 Å and 4 Y at 3.20 Å", "Si1": "4 Ir at 2.39 Å, 1 Si at 2.43 Å and 4 Y at 3.11 Å", "Si2": "2 Rh at 2.39 Å, 2 Ir at 2.39 Å, 1 Si at 2.43 Å and 4 Y at 3.12 Å"}, "lowest_mixture_of_other_formulas": [{"formula": "YIr2Si2", "space_group": "I4/mmm", "share_of_atoms": 0.5, "formation_energy_eV_per_atom": -1.175, "structure_is_from": "the Materials Project"}, {"formula": "YRhIrSi2", "space_group": "I-4m2", "share_of_atoms": 0.5, "formation_energy_eV_per_atom": -1.19, "structure_is_by_analogy": true}], "energy_above_that_mixture_meV_per_atom": 0}, "notes_on_the_results": {"notes": ["The formation energy is relative to hcp Y (ferromagnetic in r²SCAN, unlike the real metal; the moments lower it by about 40 meV per atom), fcc Rh, fcc Ir and diamond Si.", "The relaxed crystal is itself among the listed phases, one built by analogy with a form of Nd₂Ru₃RhSi₄.", "No lower state came from starting with parallel spins."]}, "run_times": {"relaxation_and_ground_state": ["The learned potential PET-MAD, first guess at the structure, which DFT may not use (10 atoms): 13 s on 4 vCPUs (Intel Xeon).", "Our DFT code, r²SCAN single point, 5 runs (10 atoms): from 9 s (196 k-points, light settings) to 25 s (576 k-points) on 4 vCPUs (AMD EPYC), summing to 91 s.", "Our DFT code, r²SCAN relaxation (10 atoms, 256 k-points, 6 steps): 12 s on 16 vCPUs (AMD EPYC).", "Our DFT code, r²SCAN single point with band energies (10 atoms, 256 k-points, bands at 148 k-points): 15 s on 16 vCPUs (AMD EPYC).", "Our DFT code, r²SCAN single point with density of states (10 atoms, 147 k-points, 1,176-point k-mesh for the density of states): 21 s on 4 vCPUs (AMD EPYC).", "Our DFT code, r²SCAN+SOC single point with density of states (10 atoms, 147 k-points, 1,176-point k-mesh for the density of states): 32 s on 16 vCPUs (AMD EPYC).", "Together these used 24 vCPU-minutes."]}}